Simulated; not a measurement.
{"material": "amorphous Si₆₁Sr₃₉ oxynitride with 14% N", "family": "silicate glasses and oxynitrides", "design": {"base": "Si", "second": "Sr", "second_percent": 39, "third": null, "third_percent": 0, "fourth": null, "fourth_percent": 0, "nitrogen": 14}, "nominal_atomic_percent": {"N": 8.41, "O": 51.66, "Si": 24.35, "Sr": 15.57}, "method": "One cell of this glass, which learned potentials quenched from the melt and DFT then relaxed. One cell's values scatter about the glass's. Springs kept the hot anions from pairing. So fast a quench leaves more disorder than a real glass has, and the composition may really crystallise or unmix. VASP then calculated the cells in r²SCAN+rVV10 at one k-point, without spin. A cell counts as relaxed if no force is over 0.15 eV/Å. A learned potential proposes how the ions follow a strain or a field, and directions in which it slides are pinned. That can leave one cell's modulus a fifth too high. The moduli are Voigt's averages, an upper bound. Neighbours are counted within 1.32 times the cation's usual distance to its three nearest anions, and their means are over the cations. The mean bond length averages each kind of bond's median. The formation energy is from the elements' crystals and molecules, whose runs had their own cutoff and k-meshes, with no correction. The electrons' responses are plain r²SCAN's. The spectrum is of independent electrons on a finer mesh, with the empty bands raised by HSE06's shift. Tauc's line is fitted where α is 30,000 to 200,000 per cm, and no gap is given where it ends well below the cells' lowest transitions. The index is at 633 nm, from ε∞ in a finite field, with that spectrum's dispersion.", "check_against_measurements": {"summary": "Against measurements on dense films and bulk glasses of oxides and oxynitrides, this method's mean error, and its root-mean-square error in a change, were: density 1% low and 5% (45 cases); Young's modulus 18% low and 21% (29 cases); index 1% high and 3% (34 cases); dielectric constant κ 3% low and 37% (76 cases); Tauc gap 13% low and 23% (31 cases, and 1 with no value). Over amorphous materials of all sorts, they were 1% high and 2% for 50 bond lengths, and 1% high and 13% for 53 coordination numbers. No formation energy or thermal conductivity was compared.", "properties": {"density": {"bar": "met", "least_change_taken_as_resolved": "12%"}, "Young's modulus": {"bar": "missed, with an error in a change of 21% (23% among films), against a bar of 11% and 64% for predicting no change", "least_change_taken_as_resolved": "26%"}, "refractive index": {"bar": "missed, with an error in a change of 4.1% among films, against a bar of 3.5% and 19% for predicting no change", "least_change_taken_as_resolved": "7%"}, "dielectric constant κ": {"bar": "missed, with an error in a change of 37% (45% among films), against a bar of 15% and 90% for predicting no change", "least_change_taken_as_resolved": "57%"}, "Tauc gap": {"bar": "missed, with an error in a change of 23%, against a bar of 9% and 39% for predicting no change", "least_change_taken_as_resolved": "26%"}, "mean bond length": {"bar": "missed, with an error in a change of 2.7% among films, against a bar of 2% and 22% for predicting no change", "least_change_taken_as_resolved": "4%"}, "mean coordination number": {"bar": "missed, with an error in a change of 13% (15% among films), against a bar of 10% and 69% for predicting no change", "least_change_taken_as_resolved": "17%"}}}, "atoms_in_the_cell": {"N": 8, "O": 49, "Si": 23, "Sr": 15}, "density_g_per_cm3": 3.462, "youngs_modulus_gpa": 84.887, "mean_coordination": 4.947, "mean_bond_length_angstrom": 2.111, "formation_energy_ev_per_atom": -2.891, "static_dielectric_constant": 8.017, "refractive_index": 1.675, "tauc_gap_ev": 5.338, "bulk_modulus_gpa": 68.79, "shear_modulus_gpa": 32.792, "electronic_dielectric_constant": 2.755, "hse06_gap_between_levels_at_gamma_ev": 4.473, "failures": [], "structure_from_the_learned_potential": {"cubic_cell_side_angstrom": 11.149, "positions_angstrom": {"N": [[4.838, 5.147, 6.67], [2.243, 9.783, 2.47], [7.238, 6.709, 6.307], [1.759, 1.324, 10.189], [5.787, 7.04, 8.627], [6.976, 2.003, 6.114], [9.326, 10.864, 6.464], [2.223, 7.154, 1.01]], "O": [[2.713, 6.327, 9.589], [3.136, 6.987, 4.156], [0.993, 6.724, 5.54], [5.971, 10.113, 9.674], [7.858, 9.712, 1.041], [0.069, 9.206, 5.667], [1.372, 1.865, 7.342], [2.638, 4.222, 8.041], [3.217, 2.08, 1.183], [3.237, 8.746, 10.213], [10.902, 0.289, 8.788], [1.469, 4.983, 3.628], [4.464, 2.542, 7.312], [5.029, 2.978, 2.761], [4.902, 7.767, 6.146], [7.481, 4.135, 1.486], [9.588, 4.723, 0.067], [4.839, 9.724, 1.586], [2.063, 4.034, 10.688], [0.414, 5.326, 8.973], [8.761, 5.737, 4.724], [9.397, 2.82, 5.276], [2.583, 8.783, 6.039], [9.165, 2.032, 7.925], [9.682, 10.355, 3.846], [0.618, 2.672, 1.174], [0.821, 7.75, 7.839], [7.283, 0.726, 2.678], [7.51, 8.139, 3.927], [7.003, 5.302, 10.412], [4.431, 9.305, 4.156], [8.397, 10.972, 9.1], [10.073, 7.567, 9.521], [0.167, 9.104, 1.058], [5.151, 0.072, 6.69], [4.06, 0.494, 3.209], [6.173, 5.892, 3.784], [6.243, 1.459, 8.767], [2.288, 10.705, 8.283], [8.262, 4.274, 7.099], [9.379, 0.788, 1.008], [8.147, 6.795, 1.031], [4.765, 6.547, 11.087], [4.889, 4.417, 9.338], [2.719, 2.501, 3.997], [0.685, 7.495, 3.04], [6.97, 0.919, 0.005], [0.487, 0.559, 4.889], [9.892, 6.281, 7.157]], "Si": [[10.456, 10.636, 5.246], [8.593, 5.685, 6.402], [10.798, 6.684, 8.428], [3.839, 10.071, 2.771], [8.435, 2.711, 6.563], [7.912, 0.169, 1.307], [1.881, 2.479, 0.201], [1.464, 8.447, 1.806], [3.775, 8.167, 5.083], [8.142, 5.251, 0.526], [1.522, 6.503, 4.029], [9.477, 0.397, 7.929], [7.331, 6.679, 4.573], [1.053, 8.16, 6.287], [5.762, 1.504, 7.143], [4.27, 4.097, 7.794], [5.601, 5.878, 9.783], [6.901, 0.255, 9.638], [3.222, 7.262, 10.85], [3.722, 2.043, 2.835], [1.381, 0.881, 8.593], [1.964, 4.939, 9.306], [5.705, 6.532, 7.016]], "Sr": [[9.925, 2.397, 10.518], [7.855, 8.334, 10.062], [0.21, 0.346, 2.36], [7.275, 10.627, 4.848], [5.699, 3.12, 0.358], [0.499, 5.191, 1.3], [6.029, 7.708, 1.966], [9.438, 8.403, 2.485], [4.163, 4.655, 4.344], [4.356, 9.247, 8.094], [2.8, 0.506, 5.82], [7.504, 3.009, 3.592], [0.697, 9.308, 9.852], [0.596, 3.033, 5.356], [3.864, 10.911, 10.918]]}}, "structure_relaxed_by_dft": {"cubic_cell_side_angstrom": 11.107, "positions_angstrom": {"N": [[4.85, 5.094, 6.627], [2.23, 9.74, 2.586], [7.224, 6.675, 6.262], [1.723, 1.291, 10.169], [5.762, 7.004, 8.586], [6.919, 2.027, 6.087], [9.245, 10.81, 6.433], [2.284, 7.133, 1.093]], "O": [[2.682, 6.307, 9.595], [3.127, 6.97, 4.133], [1.018, 6.7, 5.557], [5.935, 10.06, 9.626], [7.795, 9.653, 1.033], [0.062, 9.175, 5.662], [1.347, 1.884, 7.327], [2.618, 4.228, 7.983], [3.165, 2.049, 1.2], [3.225, 8.723, 10.201], [10.853, 0.271, 8.745], [1.464, 4.953, 3.628], [4.401, 2.496, 7.29], [5.004, 2.992, 2.71], [4.892, 7.715, 6.111], [7.563, 4.016, 1.41], [9.6, 4.766, 11.095], [4.786, 9.721, 1.54], [2.04, 4.003, 10.639], [0.404, 5.304, 8.916], [8.785, 5.758, 4.678], [9.347, 2.781, 5.218], [2.591, 8.776, 6.003], [9.114, 2.022, 7.893], [9.632, 10.298, 3.817], [0.576, 2.681, 1.184], [0.846, 7.751, 7.843], [7.224, 0.719, 2.666], [7.458, 8.12, 3.893], [6.977, 5.235, 10.357], [4.488, 9.259, 4.118], [8.361, 10.92, 9.074], [10.06, 7.551, 9.538], [0.205, 9.072, 1.075], [5.136, 0.042, 6.664], [4.078, 0.506, 3.236], [6.186, 5.829, 3.735], [6.201, 1.454, 8.74], [2.279, 10.672, 8.237], [8.295, 4.273, 7.051], [9.348, 0.746, 1.005], [8.082, 6.745, 1.032], [4.768, 6.517, 11.051], [4.853, 4.384, 9.3], [2.717, 2.5, 4.003], [0.659, 7.459, 3.056], [6.944, 0.911, 0.005], [0.458, 0.57, 4.886], [9.864, 6.329, 7.132]], "Si": [[10.389, 10.59, 5.226], [8.599, 5.69, 6.358], [10.768, 6.684, 8.416], [3.836, 10.052, 2.773], [8.397, 2.701, 6.521], [7.869, 0.154, 1.306], [1.838, 2.461, 0.21], [1.484, 8.419, 1.859], [3.783, 8.148, 5.049], [8.141, 5.217, 0.489], [1.513, 6.475, 4.035], [9.429, 0.388, 7.896], [7.319, 6.652, 4.533], [1.066, 8.15, 6.284], [5.722, 1.49, 7.113], [4.245, 4.062, 7.749], [5.581, 5.838, 9.737], [6.867, 0.245, 9.598], [3.227, 7.239, 10.844], [3.707, 2.04, 2.826], [1.359, 0.881, 8.563], [1.95, 4.92, 9.265], [5.698, 6.488, 6.978]], "Sr": [[9.818, 2.405, 10.506], [7.818, 8.294, 10.006], [0.213, 0.348, 2.366], [7.204, 10.565, 4.808], [5.7, 3.098, 0.325], [0.504, 5.191, 1.294], [5.987, 7.717, 1.955], [9.399, 8.354, 2.453], [4.14, 4.656, 4.299], [4.314, 9.188, 8.06], [2.777, 0.505, 5.786], [7.449, 3.007, 3.571], [0.697, 9.3, 9.856], [0.587, 3.045, 5.345], [3.858, 10.91, 10.829]]}}, "run_times": ["melt and quench on the learned potential PET-MAD-S 1.6 (with VASP's single points, to correct its pressure), 6 runs (95 to 98 atoms): 4,272 to 8,316 s each on 4 vCPUs (AMD EPYC, Intel Xeon).", "r²SCAN+rVV10 relaxation in VASP, 6 runs (95 to 98 atoms): 289 to 593 s each on 16 vCPUs (AMD EPYC, Intel Xeon).", "r²SCAN response to a field in VASP, 4 runs (95 to 98 atoms): 743 to 1,677 s each on 16 vCPUs (AMD EPYC, Intel Xeon).", "r²SCAN+rVV10 force constants in VASP, 4 runs (95 to 98 atoms): 478 to 762 s each on 16 vCPUs (AMD EPYC, Intel Xeon).", "r²SCAN+rVV10 elastic constants in VASP, 6 runs (95 to 98 atoms): 659 to 1,120 s each on 16 vCPUs (AMD EPYC, Intel Xeon).", "HSE06 levels in VASP, 4 runs (95 to 98 atoms): 175 to 214 s each on 16 vCPUs (AMD EPYC, Intel Xeon).", "r²SCAN optical spectrum in VASP, 4 runs (95 to 98 atoms): 380 to 832 s each on 16 vCPUs (AMD EPYC, Intel Xeon)."]}